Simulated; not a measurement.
{"property": "cleavage", "host": "Pt", "host_structure": "fcc", "plane": "(1 1 0)", "series": ["The cleavage of fcc Pt", "The cleavage of fcc crystals on (1 1 0)"], "definition": "The work of separation is the energy to part the crystal at a cut, per unit area, and so is the sum of the two new faces' energies. The rigid one moves the two sides apart with no atom relaxed, and the traction is its slope with the opening. The cut is the one with the lowest relaxed work that was found in the plane's own cell, and the lowest work also counts any wider cell that was searched. Griffith's toughness is the stress intensity at which a sharp mode-I crack on this plane releases the lowest work, by anisotropic elasticity in plane strain. It is given as a range over the directions of the crack's front. It leaves out lattice trapping and plastic flow, so a ductile metal's real toughness is far higher. The z axis is the plane's normal, so a slab's upper face is (1 1 0).", "method": "r²SCAN in VASP 6.6.1 (a patched build), on 11 atoms that are 15.3 Å thick, in a cell of 2.79 × 3.94 Å, with about 12.5 Å of vacuum once they're apart. The learned potential PET-MAD ranked 1 cut of the plane's own cell, and searched the lowest for other forms, in 32 relaxations from shakes and bursts of heat. It searched 3 doubled cells and the 2×2 one likewise, for reconstructions and stepped cuts, in 365 more. r²SCAN then relaxed the starts that are listed, and every value and structure here is DFT's. No atom was added or removed, and a reconstruction of a longer period would be missed. Proposed forms in which a layer peels off, or a whole dense plane of a clean face slides onto other sites, were left out, since in a metastable crystal they begin another phase. The slab's middle, with 3 of its atoms, was held as in the crystal. The rest was relaxed on 100 k-points, and the energy is on 288 k-points, with Methfessel–Paxton smearing of 0.16 eV and, where its faces differ, a dipole correction. A relaxation had that only if the slab has a gap and its two vacuum levels differ by over 1 eV. The closed cell has the same points in the plane, and its cut was opened by lengthening its third vector, with fewer points along that as it opens, which can move the curve's tail by up to 3% of the work. All values are from plane waves to 600 eV and the PAW dataset Pt_sv_GW. Stresses were corrected for the basis's Pulay stress. The clean cells were run without spin. PBEsol, RPBE and r²SCAN+rVV10 repeated the key energies, and the traction at r²SCAN's peak, as single points on its structures, strained to their own lattices, but for r²SCAN+rVV10, which is on r²SCAN's. The other functionals had the starting moments of r²SCAN's magnetic states, and tried no others. Bader's charges are from critic2. Neighbours are listed out to 3.40 Å, or to 1.22 times the nearest one's distance if that is more, and gaps are those on the k-mesh. There is no spin–orbit coupling, zero-point motion or temperature.", "known_errors": "The main method missed its check against published measurements, most of them taken from abstracts or at second hand: Griffith's toughness was off by 64% (1.3 MPa√m) at the median of 12 measured planes of metallic crystals, and too low in 9, as plastic flow adds to the real one, and the order was right in 60% of the pairs whose measurements differ by over 30%. The plane of lowest toughness was one that is seen to cleave most readily in 36 of 47 crystals. In a sample of planes, a finer k-mesh or a thicker slab moved the work by under 1%, but by 3% where a face reconstructs deeply. Single points in a second code, our DFT code, on the same structures gave most works within 2%, and all within about 4%. With dispersion a slab still attracts its images: twice the vacuum raised such functionals' works by up to 0.013 J/m², which is 3% of a layered crystal's. A harder search of the wider cells was then added wherever a wider form competes, except in metallic elements, but such a plane may have a still lower one. The traction is that of the cut of the lowest rigid work, and on the learned potential another cut's peak is over 10% lower in 4% of planes.", "doubts": ["r²SCAN gives the unstrained Pt moments of up to 0.41 μB, which lower it by 3 meV an atom. It isn't a ferromagnet, so that was taken as the functional's error, and its own atoms were given no moments."], "rigid_work_of_separation_J_per_m2": {"r2SCAN": 4.51, "PBEsol": 4.92, "RPBE": 3.52, "r2SCAN+rVV10": 5.35}, "relaxed_work_of_separation_J_per_m2": {"r2SCAN": 4.19, "PBEsol": 4.62, "RPBE": 3.27, "r2SCAN+rVV10": 5.01}, "relaxed_work_of_separation_in_a_wider_cell_J_per_m2": {"r2SCAN": 3.8, "PBEsol": 4.24, "RPBE": 2.92, "r2SCAN+rVV10": 4.66}, "agreement_on_the_lowest_work": "The methods span 1.74 J/m², or 45% of their mean size.", "peak_traction_GPa": {"r2SCAN": 27.7, "PBEsol": 30.9, "RPBE": 23.7, "r2SCAN+rVV10": 30.2}, "agreement_on_the_traction": "The methods span 7.2 GPa, or 26% of their mean size.", "opening_at_the_peak_r2SCAN_ang": 0.6, "Griffith_toughness_r2SCAN_MPa_sqrt_m": [0.78, 0.79], "stiffness_along_the_normal_r2SCAN_GPa": 336, "cut": {"bonds_broken_in_the_cell": "6 Pt–Pt of 2.79 Å", "outermost_atoms": "1 Pt on both faces", "gap_between_its_atomic_planes_ang": 1.39, "bonds_broken_per_nm2": 54.7, "rigid_work_per_broken_bond_r2SCAN_eV": 0.52}, "perfect_crystal_r2SCAN": {"space_group": "Fm-3m (225)", "conventional_cell_to_which_the_indices_refer": {"a_ang": 3.94}, "atoms": [{"element": "Pt", "neighbours_ang": "12 Pt at 2.786", "bader_charge_e": 0.0}]}, "rigid_opening_r2SCAN": {"columns": ["opening_ang", "energy_J_per_m2", "traction_GPa"], "rows": ["0 | 0.0 | 0.06", "0.15 | 0.128 | 15.4", "0.3 | 0.425 | 23.3", "0.45 | 0.805 | 26.8", "0.6 | 1.215 | 27.7", "0.8 | 1.761 | 26.6", "1.05 | 2.387 | 23.2", "1.4 | 3.098 | 17.3", "1.9 | 3.771 | 10.0", "2.6 | 4.23 | 4.19", "3.6 | 4.458 | 0.92", "apart | 4.514 | –"]}, "starts_on_the_coarser_mesh_r2SCAN": [{"start": "the rigid cut", "work_J_per_m2": 4.19, "ended": "as the one given"}, {"start": "a shake of the best", "work_J_per_m2": 4.19}, {"start": "the potential's lowest", "cells": 2, "cut": "another, which is stepped", "work_J_per_m2": 3.8, "ended": "as the one given"}, {"start": "the potential's lowest", "cells": 4, "cut": "another, which is stepped", "work_J_per_m2": 4.04}], "relaxed_slab_r2SCAN": {"work_function_eV": 5.34, "outermost_atoms_of_either_face": [{"element": "Pt", "depth_ang": 0.0, "moved_outwards_ang": -0.14, "moved_sideways_ang": 0.0, "neighbours_ang": "5 Pt at 2.677, 2 Pt at 2.786", "bader_charge_e": -0.03}, {"element": "Pt", "depth_ang": 1.16, "moved_outwards_ang": 0.09, "moved_sideways_ang": 0.0, "neighbours_ang": "4 Pt at 2.676, 2 Pt at 2.786, 4 Pt at 2.851, 1 Pt at 2.876", "bader_charge_e": 0.01}], "structure": {"cell_ang": [[2.786, 0.0, 0.0], [0.0, 3.94, 0.0], [0.0, 0.0, 26.4]], "atoms_ang": ["Pt 1.393 1.970 6.392", "Pt 2.786 3.940 7.551", "Pt 4.179 5.910 9.071", "Pt 5.572 7.879 10.428", "Pt 6.965 9.849 11.822", "Pt 8.357 11.819 13.215", "Pt 9.750 13.789 14.607", "Pt 11.143 15.759 16.001", "Pt 12.536 17.729 17.358", "Pt 13.929 19.699 18.878", "Pt 15.322 21.669 20.037"]}}, "slab_in_the_wider_cell_r2SCAN": {"cell": "2.79 × 7.88 Å", "sort": "a stepped cut, which shares the atoms otherwise between the sides", "work_function_eV": 5.49, "outermost_atoms_of_either_face": [{"element": "Pt", "depth_ang": 0.0, "neighbours_ang": "5 Pt at 2.678, 2 Pt at 2.786", "bader_charge_e": -0.08}, {"element": "Pt", "depth_ang": 1.1, "neighbours_ang": "4 Pt at 2.681, 2 Pt at 2.786, 1 Pt at 2.817, 2 Pt at 2.898", "bader_charge_e": 0.0}, {"element": "Pt", "depth_ang": 1.12, "neighbours_ang": "4 Pt at 2.680, 3 Pt at 2.787, 2 Pt at 2.899", "bader_charge_e": 0.0}, {"element": "Pt", "depth_ang": 2.33, "neighbours_ang": "4 Pt at 2.682, 2 Pt at 2.786, 2 Pt at 2.826, 2 Pt at 2.838, 1 Pt at 2.980", "bader_charge_e": -0.01}], "structure": {"cell_ang": [[2.786, 0.0, 0.0], [0.0, 7.879, 0.0], [0.0, 0.0, 27.8]], "atoms_ang": ["Pt -1.391 1.956 6.499", "Pt -2.784 7.839 7.618", "Pt -2.784 3.964 7.595", "Pt -4.177 9.851 9.173", "Pt -4.177 5.897 8.832", "Pt -5.570 11.892 10.412", "Pt -5.570 7.801 10.408", "Pt -6.963 13.790 11.812", "Pt -6.963 9.851 11.836", "Pt -8.356 15.759 13.214", "Pt -8.356 11.819 13.214", "Pt -9.749 17.729 14.607", "Pt -9.749 13.789 14.607", "Pt -11.142 19.698 15.985", "Pt -11.142 15.759 16.010", "Pt -12.535 21.747 17.414", "Pt -12.535 17.657 17.410", "Pt -13.927 23.652 18.990", "Pt -13.927 19.698 18.649", "Pt -15.320 25.585 20.226", "Pt -15.320 21.710 20.203", "Pt -16.713 27.593 21.322"]}}, "run_times": ["r²SCAN relaxation of the crystal, in VASP (1 atoms): 177 s on 16 vCPUs (AMD EPYC).", "a search of cuts and their faces on the learned potential PET-MAD (11 atoms): 113 s on 16 vCPUs (AMD EPYC).", "r²SCAN relaxation of a slab, in VASP (11 atoms): 1,181 s on 16 vCPUs (AMD EPYC).", "r²SCAN relaxation of a slab, from a shake, in VASP (11 atoms): 3,149 s on 16 vCPUs (AMD EPYC).", "r²SCAN single point of the closed cell, in VASP (11 atoms): 1,900 s on 16 vCPUs (AMD EPYC).", "r²SCAN single point of a slab, in VASP, 2 runs (11 atoms): 1,314 to 1,934 s each on 16 vCPUs (AMD EPYC).", "r²SCAN single point of a partly opened cut, in VASP, 10 runs (11 atoms): 2,053 to 3,426 s each on 16 vCPUs (AMD EPYC).", "PBEsol relaxation of the crystal, in VASP (1 atoms): 25 s on 16 vCPUs (AMD EPYC).", "PBEsol single point of the closed cell, in VASP (11 atoms): 658 s on 16 vCPUs (AMD EPYC).", "PBEsol single point of a slab, in VASP, 2 runs (11 atoms): 637 to 640 s each on 16 vCPUs (AMD EPYC, Intel Xeon).", "PBEsol single point of a partly opened cut, in VASP (11 atoms): 854 s on 16 vCPUs (Intel Xeon).", "RPBE relaxation of the crystal, in VASP (1 atoms): 25 s on 16 vCPUs (AMD EPYC).", "RPBE single point of the closed cell, in VASP (11 atoms): 852 s on 16 vCPUs (AMD EPYC).", "RPBE single point of a slab, in VASP, 2 runs (11 atoms): 574 to 644 s each on 16 vCPUs (AMD EPYC).", "RPBE single point of a partly opened cut, in VASP (11 atoms): 1,096 s on 16 vCPUs (AMD EPYC).", "r²SCAN+rVV10 single point of the closed cell, in VASP (11 atoms): 1,228 s on 16 vCPUs (AMD EPYC).", "r²SCAN+rVV10 single point of a slab, in VASP, 2 runs (11 atoms): 1,117 to 1,631 s each on 16 vCPUs (AMD EPYC).", "r²SCAN+rVV10 single point of a partly opened cut, in VASP (11 atoms): 2,103 s on 16 vCPUs (AMD EPYC).", "a search of faces in a wider cell on the learned potential PET-MAD, 4 runs (22 to 44 atoms): 139 to 615 s each on 16 vCPUs (AMD EPYC, Intel Xeon).", "r²SCAN relaxation of a slab, in VASP, 4 runs (22 to 44 atoms): 1,179 to 11,633 s each on 32 vCPUs (AMD EPYC).", "r²SCAN single point of a slab, in VASP, 2 runs (22 atoms): 2,187 to 2,197 s each on 32 vCPUs (AMD EPYC, Intel Xeon).", "PBEsol single point of a slab, in VASP, 2 runs (22 atoms): 1,107 to 1,141 s each on 32 vCPUs (AMD EPYC).", "RPBE single point of a slab, in VASP, 2 runs (22 atoms): 1,121 to 1,126 s each on 32 vCPUs (AMD EPYC).", "r²SCAN+rVV10 single point of a slab, in VASP, 2 runs (22 atoms): 2,083 to 2,634 s each on 32 vCPUs (AMD EPYC).", "r²SCAN phonons and stiffness of the unstrained crystal, in VASP (32 atoms): 3,507 s on 32 vCPUs (AMD EPYC)."]}